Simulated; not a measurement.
{"formula": "YMg2GaGe2", "space_group": "Pmc2_1", "property": "optical response and colour of a metal", "method": {"name": "r²SCAN", "program": "dft", "known_error": "In our tests on 21 metals, its reflectance near 633 nm missed the measured one by 4 percentage points in the median, but by 19 to 28 in copper, TiN and AuAl₂, and in an earlier test by 38 in VN."}, "notes": ["The spectrum is that of independent particles, without local fields or spin–orbit coupling. The free electrons' damping isn't calculated, but taken as 0.1 eV. The transitions between bands are smeared by 0.1 eV, and their lifetimes, which would smooth peaks and dips, are left out.", "A reflectance is a flat surface's at normal incidence, and the colour is that of its mirror reflection in daylight. They and ε are means over polarisations. The film is free-standing and has that mean ε, and the sunlight is AM1.5G. The sphere is far smaller than the wavelength, and a value for a range is a mean over photon energy. The dip is the lowest clear local minimum from 390 to 750 nm, and its place is only rough.", "The lowest plasmon is taken as the first energy at which ε₁ rises through zero with an ε₂ under 2, or under 5 if that zero is sharp. The strongest peak of energy loss can lie far higher. Over 8 eV ε₁ often grazes zero, so the plasmon can be many eV wide, and another zero could have counted. Its energy hasn't been tested against measurement."], "structure": {"cell": {"a": 4.109, "b": 8.667, "c": 6.85}, "sites": [["Y", "2a", 0, 0.082, 0], ["Mg", "2a", 0, 0.3168, 0.4119], ["Mg", "2b", 0.5, 0.4296, 0.0896], ["Ga", "2b", 0.5, 0.1887, 0.6894], ["Ge", "2a", 0, 0.3798, 0.799], ["Ge", "2b", 0.5, 0.1285, 0.3052]], "relaxed_in": "r²SCAN", "starting_structure": "a calculated one from the Alexandria database"}, "values": {"unscreened_plasma_energy_of_free_electrons_eV": 3.53, "least_unscreened_plasma_energy_over_polarisations_eV": 3.02, "polarisation_of_plasmon_and_onset": "along a", "lowest_plasmon_eV": 14.56, "interband_onset_eV": null, "reflectance_percent": {"450 nm": 60, "550 nm": 57, "633 nm": 56, "650 nm": 56}, "permittivity_at_633_nm": {"ε1": 2.4, "ε2": 25}, "dip_in_reflectance": {"wavelength_nm": 700, "reflectance_percent": 55}, "interband_ε2": {"0.5 eV": 85, "0.75 eV": 42, "1 eV": 30, "1.25 eV": 30, "1.5 eV": 27, "2 eV": 25, "3 eV": 17, "5 eV": 7.4}, "colour_CIELAB": {"L*": 80, "a*": 0, "b*": -2, "C*": 2}, "sunlight_absorbed_by_an_opaque_piece_percent": 40, "daylight_through_a_10_nm_film_percent": 18, "width_of_hyperbolic_range_eV": 0.0, "absorption_of_a_small_sphere_in_water_um2_per_um3": {"400 to 700 nm": 11, "700 to 1350 nm": 4.7}, "mean_interband_ε2_from_800_to_2500_nm": 38}, "ground_state": {"method": "r²SCAN", "program": "dft", "energy_above_hull_meV_per_atom": 130, "magnetic_order": "none"}, "notes_on_the_results": {"notes": ["The free electrons' plasma energy is 3.53 eV (3.9 along a, 3.7 along b and 3.0 along c). The plasmon is given for light polarised along a, where the crystal conducts best. That polarisation's ε₁ first rises through zero at 1.64 eV, but with an ε₂ of 19 that is too damped to count as a plasmon. The lowest zero that is sharp, or has little loss, is the plasmon at 14.56 eV.", "For light polarised along a, the ε₂ of the transitions between bands is already over 1 at 0.3 eV, the lowest energy that is looked at, so no onset is given. A clear window, in which it stays under 1 just above the plasmon, is looked for only where the plasmon lies under 5 eV.", "At 633 nm, by axis, ε is 6.6 + 20i along a, −8.2 + 29i along b and 8.7 + 27i along c. Depending on the polarisation, it reflects 49% along a, 65% along b and 54% along c, a contrast of 16 points.", "The absorption of a small sphere of it in water has no strong, clear peak between 0.5 and 5 eV, but rises to 67 μm² per μm³ by 5 eV. The sphere's plasmon needs ε₁ near −3.5 and a small ε₂.", "From 0.80 eV to 2.64 eV, ε₁ is negative for one polarisation and positive for another. But to count as hyperbolic it has to be larger in size than ε₂ in both, and no such range is 0.05 eV wide. Within that stretch it comes nearest at 0.99 eV, where ε is −1.3 + 34i along a, −22 + 39i along b and 12 + 21i along c."]}, "run_times": {"this_property": ["r²SCAN single point with independent-particle optics (12 atoms, 240 k-points, 120-point k-mesh for the optics, 154 bands, k·p interpolation between the k-points): 2.1 min on 4 vCPUs (Intel Xeon)."]}}